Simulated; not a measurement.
{"formula": "Y4Ge3", "space_group": "I-43d", "property": "surface energy and work function", "of": {"face": "(1 1 0)", "terminations": ["half a plane of Ge, with YGe at 0.77 Å beneath it as cut", "half a plane of Ge, with YGe at 0.77 Å beneath it as cut"]}, "method": {"name": "r²SCAN on a slab", "program": "dft", "known_error": "In our r²SCAN tests, work functions were 0.2 eV too low on average and up to 0.7 (37 faces of 16 crystals), and five elements' mean surface energies within 21% of measurement; compounds' are untested."}, "notes": ["The surface stress is rough: in our test on one face of a metal, it went from 0.8 to 1.9 N/m with the mesh and the thickness.", "The cut leaves half of one plane on each side, and a face that ends in a whole plane can have very different values.", "The cut breaks 21.7 Y–Ge (2.89 to 3.25 Å) and 7.2 Y–Y (3.47 Å) bonds per nm², for the two new faces together.", "The slab's two sides end in the same planes, but their atoms may lie differently, so its energy and stress are their means, and any pair of numbers has one for each.", "The slab is bare and stoichiometric. A learned potential (PET-OMat) chose its cut and starting positions, from which r²SCAN relaxed it, with its middle held. A reconstruction may have been missed, and no other thickness was tried."], "values": {"mean_surface_energy_J_per_m2": 1.43, "work_function_eV": [3.73, 3.74], "mean_tensile_surface_stress_averaged_over_directions_N_per_m": 0.1, "outer_atoms_move_out_from_slab_middle_A": [{"Ge": -0.25}, {"Ge": -0.27}]}, "structure": {"cell": {"a": 8.847}, "sites": [["Y", "16c", 0.0648, 0.0648, 0.0648], ["Ge", "12a", 0.375, 0, 0.25]], "relaxed_in": "r²SCAN", "starting_structure": "a calculated one from the Alexandria database", "slab": {"atoms": 56, "thickness_A": 12.5, "surface_cell": {"a": 7.66, "b": 14.67, "gamma": 100.0}}}, "ground_state": {"method": "r²SCAN", "program": "dft", "energy_above_hull_meV_per_atom": 0, "magnetic_order": "none"}, "notes_on_the_results": {"notes": ["Another cut of this face gives 1.45 J/m², as the mean of its two sides."]}, "run_times": {"this_property": ["The learned potential PET-OMat, first guess at the structure, which DFT may not use (14 atoms): 16 s on 4 vCPUs (Intel Xeon).", "The learned potential PET-OMat, screening and relaxations of candidate slabs, 3 runs (at most 112 atoms): from 60 s (1 face) to 3.7 min (8 faces) on 16 vCPUs (AMD EPYC), summing to 5.9 min.", "r²SCAN relaxation in a fixed cell, 7 runs (cell with vacuum): from 61 s (42 atoms, 15 k-points, 5 steps) to 3.9 min (56 atoms, 15 k-points, 5 steps) on 16 vCPUs (AMD EPYC), summing to 15 min.", "r²SCAN single point, 9 runs: from 59 s (42 atoms, 40 k-points, cell with vacuum) to 4.6 min (56 atoms, 32 k-points, cell with vacuum) on 16 vCPUs, summing to 20 min.", "r²SCAN single point (42 atoms, 40 k-points, cell with vacuum): 6 s on one H100 GPU.", "r²SCAN single point (14 atoms, 735 k-points): 3.2 min on 4 vCPUs (Intel Xeon 6975P-C).", "r²SCAN single point with band energies (42 atoms, 49 k-points, bands at 16 k-points, cell with vacuum): 1.8 min on 16 vCPUs (AMD EPYC).", "Together these used 12 vCPU-hours and 6 s of an H100.", "These runs were for 7 cuts of its faces together."]}}